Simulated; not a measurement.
{"formula": "La8BiSb5", "space_group": "I-4", "property": "relaxed structure and formation energy", "method": {"name": "r²SCAN+rVV10", "program": "dft"}, "notes": ["A learned potential took the relaxation's first steps, and DFT finished it. No distortion of lower symmetry was looked for, except any that an order of spins or orbitals brings, so the crystal may be unstable against one.", "The values with spin–orbit coupling rest on a further run, with no atom moved and the spins started along c. All the others leave it out.", "The hull is built from a list of measured and predicted phases of these elements, in the same method. Most of those were relaxed by a learned potential and then loosely by DFT, which in a few left the potential's cell as it was.", "Without spin–orbit coupling, which lowers free atoms of Tl, Pb, Bi and Po, the cohesive energy is too high.", "The states at the Fermi level are averaged over about 0.1 eV.", "A label such as La1 counts that element's sites, in the structure's order.", "The formation energy is relative to double hcp La, rhombohedral Bi and rhombohedral Sb.", "Our list of phases has no other structure of this formula, so none was compared."], "caution": "Some of these results are doubtful; see the notes after them.", "values": {"formation_energy_eV_per_atom": -1.302, "energy_above_hull_meV_per_atom": 5, "cohesive_energy_eV_per_atom": 4.9, "band_gap_eV": 0.0, "states_at_fermi_level_per_eV_per_atom": 1.11, "unenhanced_sommerfeld_coefficient_mJ_per_K2_per_mol_of_atoms": 2.62, "density_g_per_cm3": 7.01, "volume_Å3_per_atom": 32.62, "magnetic_order": "ferromagnetic", "kind_of_order_is_decided_in_this_method": false, "net_moment_μB_per_formula_unit": 1.63, "formation_energy_with_spin_orbit_eV_per_atom": -1.302, "band_gap_with_spin_orbit_eV": 0.0, "dimensions_of_bonding": 3, "is_polar": false, "nearest_neighbours_Å": {"La–Sb": 3.21, "La–Bi": 3.28}, "neighbours": {"La1": "5 Sb at 3.22 to 3.51 Å, 1 Bi at 3.28 Å and 3 La (1 at 3.64, 1 at 3.73 and 1 at 3.78 Å)", "La2": "5 Sb at 3.21 to 3.51 Å, 1 Bi at 3.52 Å and 3 La (1 at 3.73 and 2 at 3.78 Å)", "Bi": "8 La (4 at 3.28 and 4 at 3.52 Å)", "Sb1": "8 La (4 at 3.22 and 4 at 3.48 Å)", "Sb2": "8 La at 3.21 to 3.51 Å"}, "lowest_mixture_of_other_formulas": [{"formula": "La4Sb3", "space_group": "I-43d", "share_of_atoms": 0.75, "formation_energy_eV_per_atom": -1.338, "structure_is_from": "the Materials Project"}, {"formula": "LaBi", "space_group": "Fm-3m", "share_of_atoms": 0.143, "formation_energy_eV_per_atom": -1.305, "structure_is_from": "the Materials Project"}, {"formula": "La2Sb", "space_group": "I4/mmm", "share_of_atoms": 0.107, "formation_energy_eV_per_atom": -1.091, "structure_is_from": "the Materials Project"}], "energy_above_that_mixture_meV_per_atom": 5}, "structure": {"cell": {"a": 9.709, "c": 9.69}, "sites": [["La", "8g", 0.0696, 0.326, 0.9439], ["La", "8g", 0.0719, 0.1809, 0.3059], ["Bi", "2a", 0, 0, 0], ["Sb", "2c", 0, 0.5, 0.25], ["Sb", "8g", 0.1268, 0.248, 0.6257]], "relaxed_in": "r²SCAN+rVV10", "before_relaxation": {"source": "a calculated one from the Alexandria database", "space_group": "I-4", "cell": {"a": 9.735, "c": 9.724}, "sites": [["La", "8g", 0.0702, 0.3259, 0.9449], ["La", "8g", 0.072, 0.1808, 0.3063], ["Bi", "2a", 0, 0, 0], ["Sb", "2c", 0, 0.5, 0.25], ["Sb", "8g", 0.1264, 0.2486, 0.6262]]}}, "notes_on_the_results": {"notes": ["The relaxed crystal is itself among the listed phases, one from Alexandria.", "The magnetic order is undecided, since the lowest states are too close to rank with confidence. DFT often gives a metal weak moments that the real one lacks, so this one's may not be real.", "Its states at the Fermi level have no value with spin–orbit coupling, since the ground state and the further runs with it and without it don't all have the same net moment, which may or may not be the coupling's doing."], "on_the_method": {"known_error": "On compounds with a large volume per atom in our tests, it missed measured formation enthalpies by 0.06 eV per atom and volumes by 1.7% on average. Its competing phases and elements may have used any of our builds. Put on one zero, their energies agreed within 0.13 meV per atom in nine of ten, but about one magnetic run in fifty ended in another state."}}, "run_times": {"relaxation_and_ground_state": ["The learned potential PET-MAD, first guess at the structure, which DFT may not use (14 atoms): 13 s on 4 vCPUs (AMD EPYC).", "r²SCAN+rVV10 single point, 2 runs (14 atoms): 21 s (72 k-points, light settings) and 70 s (3×3×3 k-mesh, spin-polarised) on 4 vCPUs (AMD EPYC).", "r²SCAN+rVV10 single point, 9 runs: from 20 s (14 atoms, 192 k-points) to 64 s (14 atoms, 192 k-points, spin-polarised) on 16 vCPUs (AMD EPYC), summing to 5.6 min.", "r²SCAN+rVV10 relaxation (14 atoms, 96 k-points, spin-polarised, 5 steps): 81 s on 16 vCPUs (AMD EPYC).", "r²SCAN+rVV10 single point with band energies (14 atoms, 192 k-points, bands at 89 k-points, spin-polarised): 2.2 min on 16 vCPUs (AMD EPYC).", "r²SCAN+rVV10 single point with density of states (14 atoms, 45 k-points, 360-point k-mesh for the density of states, spin-polarised): 75 s on 16 vCPUs (AMD EPYC).", "r²SCAN+rVV10+SOC single point with density of states (14 atoms, 45 k-points, 360-point k-mesh for the density of states): 2.5 min on 16 vCPUs (AMD EPYC).", "Together these used 3.6 vCPU-hours."]}}